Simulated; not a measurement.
{"formula": "PbIn2Cl4", "space_group": "Pbam", "property": "refractive index and optical absorption", "method": {"name": "r²SCAN+rVV10 by independent particles, moved to HSE06's gap, without excitons, local fields, phonons or spin–orbit coupling", "program": "dft", "known_error": "In our tests on 54 crystals with direct gaps over 1.2 eV, it missed the refractive index measured below the gap by 3% on average, while Abbe numbers were about a quarter too high, and absorption near the edge was often only half the measured."}, "notes": ["If p, d or f levels of Pb form a band edge, spin–orbit coupling mixes them, which can shrink the spread between polarisations.", "The onsets share the error of HSE06's gap. In our tests on ten halides of Tl or Pb, HSE06 without spin–orbit coupling missed the measured gap by 0.3 eV on average, either way.", "In our tests on five halides of Tl or Pb, HSE06's gap with the coupling was 0.4 to 1.0 eV narrower than the measured one.", "Coordinates of k are in the reciprocal axes of the conventional cell.", "The remaining notes are on the crystal's structure and ground state.", "Without spin–orbit coupling, the gap in r²SCAN+rVV10 of a halide of Tl or Pb is typically about 10% too narrow.", "With spin–orbit coupling a gap in r²SCAN+rVV10 is usually too narrow, so it needn't be nearer the real one than the gap without."], "caution": "Some of these results are doubtful; see the notes after them.", "values": {"refractive_index_at_long_wavelengths": 2.14, "electronic_permittivity": 4.57, "refractive_index_at_589_nm": 2.26, "refractive_index_at_589_nm_by_polarisation": {"along a": 2.27, "along b": 2.22, "along c": 2.3}, "birefringence_at_long_wavelengths": 0.051, "birefringence_at_589_nm": 0.081, "abbe_number": 11, "onset_of_direct_absorption_at_1_per_μm_eV": 2.94, "onset_above_band_gap_eV": 0.04, "onset_of_direct_absorption_at_10_per_μm_eV": 3.5, "direct_absorption_at_589_nm_per_μm": 0, "efficiency_of_an_ideal_solar_cell_0.5_μm_thick_by_direct_absorption_percent": 5.1}, "structure": {"cell": {"a": 8.245, "b": 12.388, "c": 4.309}, "sites": [["Pb", "2a", 0, 0, 0], ["In", "4h", 0.0724, 0.3165, 0.5], ["Cl", "4g", 0.1392, 0.7882, 0], ["Cl", "4h", 0.2022, 0.0793, 0.5]], "relaxed_in": "r²SCAN+rVV10", "starting_structure": "a calculated one from the Alexandria database"}, "ground_state": {"method": "r²SCAN+rVV10", "program": "dft", "energy_above_hull_meV_per_atom": 57, "magnetic_order": "none"}, "notes_on_the_results": {"notes": ["Every transition is moved up by 0.44 eV, which makes the least direct gap 2.89 eV, as in HSE06. That is also its band gap.", "The transition across r²SCAN+rVV10's least direct gap, at the zone-boundary point k = (0, 0, 0.5), is allowed: its Kane energy 2|p|²/m is 1.99 eV, as a mean over polarisations (0.00 along a, 0.00 along b and 6.0 along c).", "Some polarisation reaches 1 per μm at 2.90 eV, and at 3.36 eV all of them do, a spread of 0.46 eV. By axis, it is first reached at 3.16 eV along a, 3.36 eV along b and 2.90 eV along c.", "Up to 10 eV, the mean ε₂, smoothed by 0.1 eV, has a peak of 8.3 at 6.1 eV.", "Sunlight (AM1.5G) offers 2.5 mA/cm² above the band gap of 2.89 eV, of which a film 500 nm thick on a mirror, with no reflection at its front, absorbs 2.2. With only the radiative loss of a perfect absorber with that gap, a film's efficiency would be 5.1%.", "Spin–orbit coupling, which is left out, narrows the least direct gap by 0.13 eV, and may move the onsets by as much. A solar cell's efficiency could be far from this one."]}, "run_times": {"this_property": ["HSE06 single point with band energies (14 atoms, 30 k-points, bands at 6 k-points): 77 s on 16 vCPUs (AMD EPYC 7571).", "r²SCAN+rVV10 single point with independent-particle optics (14 atoms, 40 k-points, 20-point k-mesh for the optics, 145 bands, k·p interpolation between the k-points): 2.0 min on 4 vCPUs (Intel Xeon).", "r²SCAN+rVV10 single point with independent-particle optics (14 atoms, 40 k-points, 1 k-point for the optics, 28 empty bands): 53 s on 4 vCPUs (Intel Xeon).", "Together these used 32 vCPU-minutes."]}}